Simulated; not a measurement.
{"material": "amorphous SiO₂/largely crystalline HfO₂ with an oxide layer of Gd, at 10.9×10¹⁴ cations/cm²", "family": "thinner and thicker dipole layers between amorphous silica and largely crystalline hafnia", "design": {"dopant": "Gd", "codopant": null, "share": 50, "cations": 12}, "added_cations_1e14_per_cm2": {"Gd": 10.88}, "method": "Learned potentials made this structure. NEP89 quenched the two films, and PET-MAD relaxed them, and then, with every mass set to 25 u, melted the middle of the stack at 5000 K, held it at 3200 K for 4.5 ps, cooled it to 1400 K in 9 ps and then to 100 K, and relaxed it. r²SCAN in VASP at 420 eV (PAW, Γ point, dipole correction) then relaxed it for up to 12 steps, towards 0.12 eV/Å. Atoms tagged 0 stayed where the potentials put them, and those tagged 2 moved as one body. A threshold shift is the vacuum step of a blank, which is the same stack with a layer of HfO₂, less this stack's. The learned potential is poor for open 4f shells, so it melted Y in place of Gd, and only the DFT relaxation tells the two apart. There Gd is trivalent, with its 4f electrons held in the core, so their levels are left out of the gap. Our DFT code has no PAW file of Eu, Gd or Yb with 4f in the core, so VASP calculated these cells. The undoped ones are our DFT code's. The blank's layer has as many cations as this one. What HSE06 adds to the blank is taken from a blank with eight. No cell was tested for whether bonds still join the silica to the hafnia.", "check_against_measurements": "At this dose the method failed its check. With La, Al and Y, mean shifts from the blank were 0.37 V off, where predicting no shift gives 0.29, though the three came out in the measured order. From the stack with no layer, which wasn't the check's zero, they were 0.20 V off. The measured values were interpolated or scaled from other doses, and the other elements and quantities are unchecked at this one. Measured with Gd alone, in other stacks: about −0.35 V from a cap of unknown dose, though +0.11 V without the gate's silicon overlayer (Caraveo-Frescas et al., Applied Physics Letters, 2012).", "limits": "There is no silicon channel, gate metal or fixed charge, and the layer was put at the interface by hand. The potentials have no explicit long-range electrostatics. PET-MAD's energies favour large dipoles more than r²SCAN's do, so it probably exaggerates differences between layers. The slab's free faces can set its gap. The melt's height is fixed by an assumed volume for each oxide, which the added thickness mostly repeats.", "note": "This is one small glass. Its step scatters from glass to glass by 0.6 to 1.2 V, depending on the layer, so only the mean of many is a prediction. A state's shares are of its weight inside VASP's PAW spheres, and another division would give other shares.", "zero_of_the_shifts": "The blank only adds HfO₂ to HfO₂, which should shift nothing, yet its vacuum step lies 0.41 ± 0.05 V from that of the stack with no layer, for an unknown cause. So the zero of these shifts is unsure by about that much, and those from the blank were mostly more negative than the measured ones.", "threshold_shift_of_all_cells_V": {"mean": -0.701, "standard_error": 0.078, "cells": 128, "mean_from_the_stack_with_no_layer": -0.291}, "r2SCAN": {"vacuum_step_hafnia_less_silica_eV": -0.09, "slab_gap_eV": 4.096, "highest_filled_state_shares": {"O": 0.91, "Si": 0.0, "Hf": 0.09, "Gd": 0.0}, "lowest_empty_state_shares": {"O": 0.34, "Si": 0.16, "Hf": 0.18, "Gd": 0.33}, "threshold_shift_V": -1.794, "largest_force_left_eV_per_angstrom": 0.544, "dopants": {"Gd": {"effective_coordination_number": 5.39, "oxygen_bond_angstrom": 2.289, "share_of_its_oxygens_on_Si": 0.32, "share_of_its_oxygens_on_Hf": 0.66}}, "Si_O_Si_bridges": 42, "oxygens_on_one_Si": 12, "O_O_bonds": 0}, "structure_from_the_learned_potentials": {"cell_angstrom": [10.5, 10.5, 31.0], "elements": "O O O Si O O O Si Si Si O O O O Si O O O O O O O O O O Si Si O O O Si Si O Si O O Si O O O Si Si Si O Si O O Si O O O O O O O O Si O Si O O Si Si O Si O Si Si O Si O O O Hf O O Hf O O Hf O O O Hf O O Hf Hf Hf O O Hf Hf O O O Hf Hf O O O O O O O Hf O Hf Hf Hf O O O O O O O Hf O O Hf O O Hf O Hf O O O Hf Hf O Hf O O O O O O O O Hf Hf O O Gd Gd O O O O Gd O O O O O Gd O O Gd Gd O O O Gd Gd Gd Gd O Gd Gd O O", "tags": "100111011010110110000010100110101110001000001010011100100010110000110111221221111112122221112211212222122111121212221111221121111111212112222121111111111111111111111111111111", "positions_angstrom": [[8.949, 7.248, 16.38], [8.244, 7.063, 5.312], [1.873, 1.411, 7.131], [3.171, 4.305, 12.289], [2.61, 8.777, 12.294], [2.47, 6.905, 10.428], [1.326, 9.439, 7.4], [7.891, 6.199, 11.097], [10.006, 2.728, 9.742], [7.905, 9.722, 8.607], [6.459, 2.734, 13.0], [9.821, 8.393, 6.59], [10.374, 6.583, 14.474], [0.89, 2.921, 10.6], [4.308, 3.884, 6.52], [1.244, 0.754, 12.083], [5.626, 3.306, 10.411], [9.495, 9.501, 8.936], [7.973, 9.884, 5.396], [5.726, 4.216, 5.796], [7.394, 2.097, 5.664], [3.8, 10.243, 7.625], [10.28, 2.842, 13.09], [7.485, 3.846, 7.713], [7.566, 5.998, 9.499], [7.238, 3.66, 6.1], [0.405, 1.994, 6.88], [9.397, 1.676, 10.865], [7.287, 4.867, 11.811], [1.698, 5.361, 7.867], [7.16, 9.696, 14.119], [2.68, 9.256, 8.248], [3.225, 4.039, 10.649], [1.688, 10.039, 13.045], [9.27, 4.141, 9.611], [7.784, 0.582, 7.726], [1.443, 4.853, 6.336], [3.001, 4.612, 5.826], [4.783, 4.75, 12.549], [8.394, 4.509, 5.322], [8.338, 4.94, 8.571], [3.43, 1.327, 7.52], [1.965, 6.646, 8.806], [0.536, 7.417, 8.863], [8.763, 6.901, 14.795], [4.382, 4.26, 8.124], [9.402, 6.501, 11.498], [0.031, 8.687, 7.992], [7.431, 8.528, 7.568], [2.507, 9.523, 9.837], [0.368, 4.947, 16.726], [6.947, 7.431, 11.551], [0.649, 3.451, 6.243], [0.347, 5.81, 5.533], [7.034, 9.64, 9.974], [4.195, 2.248, 6.433], [9.213, 5.822, 5.848], [9.158, 5.789, 7.475], [6.065, 3.817, 11.908], [9.852, 1.128, 6.0], [6.394, 9.695, 12.633], [0.252, 1.992, 11.813], [8.248, 0.815, 6.172], [3.086, 7.684, 8.187], [8.273, 8.459, 6.153], [10.147, 2.132, 8.275], [3.18, 8.409, 10.817], [4.242, 3.384, 9.538], [3.798, 1.894, 8.992], [6.318, 8.872, 11.235], [4.77, 8.532, 10.799], [5.996, 10.01, 15.274], [9.198, 0.954, 23.413], [5.275, 9.79, 24.114], [3.01, 5.694, 20.161], [4.001, 2.648, 25.311], [5.474, 6.111, 23.801], [3.043, 0.642, 19.841], [9.578, 7.856, 22.914], [6.041, 3.763, 17.246], [6.453, 5.702, 16.816], [6.474, 8.398, 17.823], [8.616, 4.63, 18.791], [2.894, 7.673, 25.057], [1.039, 8.876, 16.172], [1.106, 4.324, 23.618], [5.368, 2.577, 23.771], [7.828, 0.911, 24.949], [0.437, 6.32, 23.601], [6.175, 6.281, 19.494], [6.222, 0.327, 19.529], [7.095, 0.748, 21.316], [2.654, 4.326, 24.92], [3.455, 9.628, 25.506], [9.006, 3.782, 23.115], [4.35, 8.28, 19.996], [0.036, 2.522, 23.878], [3.246, 7.305, 21.416], [6.073, 8.059, 24.602], [6.923, 5.898, 25.298], [3.86, 4.231, 23.275], [6.388, 4.296, 23.394], [5.187, 3.759, 15.422], [8.788, 9.432, 24.911], [1.2, 8.268, 24.148], [10.159, 7.778, 20.698], [0.731, 2.584, 21.852], [6.361, 10.273, 17.35], [4.74, 1.739, 19.598], [8.049, 7.532, 24.472], [10.308, 5.895, 21.49], [9.197, 2.58, 25.43], [7.747, 3.086, 16.416], [1.523, 2.656, 25.483], [1.624, 6.082, 25.362], [1.178, 0.665, 23.942], [6.186, 9.427, 22.035], [6.412, 7.711, 21.042], [10.205, 9.817, 21.359], [7.208, 6.89, 22.721], [10.285, 9.761, 23.349], [3.928, 7.701, 23.399], [5.083, 1.697, 17.451], [9.486, 3.51, 17.34], [6.212, 10.468, 25.688], [0.482, 7.112, 16.858], [1.713, 8.299, 20.571], [0.866, 3.984, 19.761], [4.362, 4.81, 18.134], [4.928, 4.804, 20.138], [1.978, 4.225, 21.462], [4.462, 7.16, 15.404], [7.96, 4.224, 24.796], [5.647, 2.067, 21.478], [6.491, 0.849, 23.384], [10.253, 7.249, 18.716], [8.684, 1.78, 20.724], [6.722, 2.663, 25.279], [9.353, 5.957, 24.808], [3.878, 0.851, 23.435], [4.079, 5.939, 25.32], [2.672, 9.417, 19.046], [2.753, 1.047, 25.082], [8.233, 0.035, 17.193], [10.176, 1.958, 18.254], [1.056, 3.917, 14.653], [3.896, 2.1, 15.08], [7.957, 5.565, 14.44], [10.149, 2.442, 15.63], [2.454, 3.189, 16.174], [5.044, 6.193, 21.71], [10.252, 0.297, 16.709], [8.2, 7.966, 20.235], [2.077, 5.378, 12.838], [0.874, 10.106, 18.574], [3.871, 9.385, 17.413], [2.118, 6.095, 22.472], [7.978, 6.78, 18.258], [3.517, 3.26, 20.424], [0.471, 9.105, 13.43], [5.794, 5.688, 14.608], [8.296, 2.472, 14.226], [6.071, 3.358, 19.302], [7.873, 8.194, 14.248], [2.681, 0.105, 14.224], [2.209, 4.571, 18.064], [0.33, 1.132, 20.15], [9.275, 3.976, 20.857], [4.764, 7.045, 17.678], [2.401, 6.771, 17.44], [0.654, 7.105, 12.478], [3.144, 8.818, 15.497], [8.263, 0.365, 14.213], [2.893, 3.058, 13.318]]}, "structure_after_r2SCAN": {"cell_angstrom": [10.5, 10.5, 31.0], "elements": "O O O Si O O O Si Si Si O O O O Si O O O O O O O O O O Si Si O O O Si Si O Si O O Si O O O Si Si Si O Si O O Si O O O O O O O O Si O Si O O Si Si O Si O Si Si O Si O O O Hf O O Hf O O Hf O O O Hf O O Hf Hf Hf O O Hf Hf O O O Hf Hf O O O O O O O Hf O Hf Hf Hf O O O O O O O Hf O O Hf O O Hf O Hf O O O Hf Hf O Hf O O O O O O O O Hf Hf O O Gd Gd O O O O Gd O O O O O Gd O O Gd Gd O O O Gd Gd Gd Gd O Gd Gd O O", "tags": "100111011010110110000010100110101110001000001010011100100010110000110111221221111112122221112211212222122111121212221111221121111111212112222121111111111111111111111111111111", "positions_angstrom": [[8.937, 6.914, 16.325], [8.244, 7.063, 5.312], [1.873, 1.411, 7.131], [3.072, 4.052, 12.262], [2.466, 8.63, 12.302], [2.477, 6.86, 10.408], [1.326, 9.439, 7.4], [7.748, 6.137, 11.072], [9.96, 2.686, 9.748], [7.905, 9.722, 8.607], [6.568, 2.512, 12.78], [9.821, 8.393, 6.59], [10.27, 6.087, 14.311], [0.812, 2.811, 10.671], [4.308, 3.884, 6.52], [1.084, 0.524, 12.056], [5.651, 3.28, 10.301], [9.495, 9.501, 8.936], [7.973, 9.884, 5.396], [5.726, 4.216, 5.796], [7.394, 2.097, 5.664], [3.8, 10.243, 7.625], [10.069, 2.55, 13.055], [7.485, 3.846, 7.713], [7.466, 5.92, 9.472], [7.238, 3.66, 6.1], [0.405, 1.994, 6.88], [9.315, 1.544, 10.746], [7.121, 4.868, 11.862], [1.698, 5.361, 7.867], [7.102, 9.161, 14.162], [2.68, 9.256, 8.248], [3.173, 3.94, 10.604], [1.483, 9.827, 13.073], [9.27, 4.125, 9.608], [7.784, 0.582, 7.726], [1.443, 4.853, 6.336], [3.001, 4.612, 5.826], [4.698, 4.374, 12.556], [8.394, 4.509, 5.322], [8.338, 4.94, 8.571], [3.43, 1.327, 7.52], [1.965, 6.646, 8.806], [0.536, 7.417, 8.863], [8.709, 6.4, 14.778], [4.382, 4.26, 8.124], [9.265, 6.423, 11.432], [0.031, 8.687, 7.992], [7.431, 8.528, 7.568], [2.451, 9.497, 9.838], [0.153, 4.552, 16.71], [6.773, 7.357, 11.41], [0.649, 3.451, 6.243], [0.347, 5.81, 5.533], [7.011, 9.633, 9.968], [4.195, 2.248, 6.433], [9.213, 5.822, 5.848], [9.158, 5.789, 7.475], [6.054, 3.659, 11.83], [9.852, 1.128, 6.0], [6.476, 9.514, 12.665], [0.122, 1.78, 11.776], [8.248, 0.815, 6.172], [3.086, 7.684, 8.187], [8.273, 8.459, 6.153], [10.147, 2.132, 8.275], [3.113, 8.385, 10.832], [4.236, 3.373, 9.512], [3.798, 1.894, 8.992], [6.271, 8.844, 11.206], [4.685, 8.639, 10.846], [5.838, 9.272, 15.227], [8.911, 0.041, 23.283], [4.987, 8.878, 23.984], [2.713, 4.827, 20.117], [3.714, 1.735, 25.182], [5.186, 5.199, 23.672], [2.659, -0.254, 19.55], [9.302, 6.935, 22.789], [6.021, 3.002, 17.313], [6.314, 4.936, 16.797], [6.352, 7.62, 17.769], [8.278, 3.736, 18.623], [2.607, 6.761, 24.928], [1.204, 8.16, 15.858], [0.819, 3.411, 23.489], [5.08, 1.665, 23.641], [7.541, -0.001, 24.82], [0.149, 5.408, 23.471], [5.992, 5.393, 19.424], [5.848, -0.516, 19.416], [6.743, -0.139, 21.186], [2.367, 3.414, 24.791], [3.168, 8.716, 25.377], [8.707, 2.852, 22.999], [4.104, 7.364, 19.883], [-0.252, 1.61, 23.748], [2.969, 6.456, 21.331], [5.786, 7.147, 24.473], [6.635, 4.986, 25.169], [3.573, 3.318, 23.146], [6.101, 3.384, 23.264], [5.317, 2.965, 15.369], [8.501, 8.52, 24.782], [0.912, 7.356, 24.019], [9.926, 6.883, 20.65], [0.388, 1.722, 21.658], [6.129, 9.501, 17.36], [4.356, 0.902, 19.48], [7.762, 6.62, 24.343], [10.106, 4.935, 21.4], [8.91, 1.668, 25.301], [7.707, 2.282, 16.478], [1.236, 1.744, 25.354], [1.337, 5.17, 25.232], [0.891, -0.248, 23.813], [5.904, 8.531, 21.893], [6.164, 6.804, 20.932], [9.958, 8.904, 21.242], [6.933, 5.97, 22.604], [9.998, 8.849, 23.22], [3.64, 6.788, 23.27], [4.828, 1.018, 17.383], [9.49, 2.777, 17.307], [5.924, 9.556, 25.559], [0.407, 6.661, 16.948], [1.472, 7.459, 20.506], [0.499, 3.144, 19.534], [4.188, 4.033, 18.054], [4.647, 3.958, 20.052], [1.61, 3.382, 21.324], [4.284, 6.425, 15.367], [7.673, 3.312, 24.667], [5.275, 1.155, 21.372], [6.204, -0.063, 23.255], [10.047, 6.319, 18.744], [8.377, 0.807, 20.535], [6.434, 1.751, 25.15], [9.065, 5.044, 24.679], [3.59, -0.061, 23.306], [3.792, 5.027, 25.19], [2.416, 8.412, 18.828], [2.466, 0.135, 24.952], [8.006, -0.733, 17.252], [10.083, 1.035, 17.976], [0.833, 3.738, 14.545], [3.608, 1.693, 15.107], [7.966, 4.991, 14.594], [10.076, 2.043, 15.499], [2.263, 2.948, 16.078], [4.766, 5.324, 21.601], [9.917, -0.492, 16.343], [7.972, 7.079, 20.186], [2.026, 5.179, 12.771], [0.551, 8.908, 18.28], [3.842, 8.672, 17.343], [1.867, 5.212, 22.392], [7.853, 5.977, 18.148], [3.166, 2.424, 20.242], [0.227, 8.912, 13.373], [5.754, 4.992, 14.638], [8.14, 2.012, 14.258], [5.807, 2.51, 19.312], [7.774, 7.634, 14.137], [2.462, -0.182, 14.274], [1.976, 4.026, 18.073], [0.092, 0.147, 19.922], [8.921, 3.027, 20.746], [4.611, 6.306, 17.65], [2.225, 6.368, 17.788], [0.556, 6.902, 12.439], [3.307, 8.35, 15.285], [8.21, -0.2, 14.488], [2.712, 2.791, 13.238]]}, "run_times": ["melt and quench of 2 cells with the learned potential PET-MAD, 64 runs (174 atoms): 2,160 to 6,438 s each on 4 vCPUs (AMD EPYC, Intel Xeon).", "r²SCAN relaxation in VASP, 128 runs (174 atoms): 1,332 to 7,507 s each on 16 vCPUs (AMD EPYC, Intel Xeon).", "HSE06 single point in VASP, 4 runs (174 atoms): 1,498 to 1,744 s each on 16 vCPUs (AMD EPYC)."]}